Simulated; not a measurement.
{"formula": "FrNiCoF6", "space_group": "Imma", "property": "refractive index and optical absorption", "method": {"name": "r²SCAN+U by independent particles, moved to HSE06's gap, without excitons, local fields, phonons or spin–orbit coupling", "program": "dft", "known_error": "We have no test on magnets, and in our tests on 54 other crystals with direct gaps over 1.2 eV, it missed the refractive index measured below the gap by 3% on average."}, "notes": ["The onsets share the error of HSE06's gap. In our tests on 44 magnetic insulators of 3d metals, HSE06 missed the measured gap, mostly an edge of absorption, by 0.7 eV on average, and was usually too wide.", "Coordinates of k are in the reciprocal axes of the conventional cell.", "The remaining notes are on the crystal's structure and ground state.", "Nearly all the compounds of Fr from which the hull is built are copies of like elements' compounds, so a missing competing phase is likelier than usual.", "In our tests on five chlorides and bromides, the gap in r²SCAN with a U was up to 1.5 eV too narrow. We have tested no fluoride, whose gap may be several eV too narrow.", "r²SCAN+U can choose the wrong magnetic order, or give one to a crystal that really has none."], "caution": "Some of these results are doubtful; see the notes after them.", "values": {"refractive_index_at_long_wavelengths": 1.64, "electronic_permittivity": 2.7, "refractive_index_at_589_nm": 1.7, "refractive_index_at_589_nm_by_polarisation": {"along a": 1.65, "along b": 1.72, "along c": 1.74}, "birefringence_at_long_wavelengths": 0.062, "birefringence_at_589_nm": 0.089, "abbe_number": null, "onset_of_direct_absorption_at_1_per_μm_eV": 2.51, "onset_above_band_gap_eV": 0.21, "onset_of_direct_absorption_at_10_per_μm_eV": 3.48, "direct_absorption_at_589_nm_per_μm": 0, "efficiency_of_an_ideal_solar_cell_0.5_μm_thick_by_direct_absorption_percent": 11.1}, "structure": {"cell": {"a": 7.336, "b": 7.313, "c": 10.282}, "sites": [["Fr", "4e", 0, 0.25, 0.6295], ["Ni", "4a", 0, 0, 0], ["Co", "4c", 0.25, 0.25, 0.25], ["F", "4e", 0, 0.25, 0.3183], ["F", "4e", 0, 0.25, 0.9296], ["F", "16j", 0.1956, 0.0619, 0.1292]], "relaxed_in": "r²SCAN+U (U = 2.4 eV on Ni and 2.3 eV on Co)", "starting_structure": "a guess, made by putting other elements into another crystal's structure, with its cell estimated from like compounds, by learned potentials and a fit to DFT's volumes"}, "ground_state": {"method": "r²SCAN+U", "program": "dft", "energy_above_hull_meV_per_atom": 0, "magnetic_order": "ferrimagnetic"}, "notes_on_the_results": {"notes": ["Every transition is moved up by 1.25 eV, which makes the least direct gap 2.39 eV, as in HSE06. The band gap in HSE06 is 2.30 eV, and without a phonon or the flip of a spin nothing is absorbed between the two.", "The transition across r²SCAN+U's least direct gap, at the zone-boundary point k = (0, 0, 1), is weak: its Kane energy 2|p|²/m is 0.02 eV, as a mean over polarisations (0.00 along a, 0.07 along b and 0.00 along c). No transition at that point up to 3.0 eV higher has a mean Kane energy of 1 eV.", "Some polarisation reaches 1 per μm at 2.42 eV, and at 2.64 eV all of them do, a spread of 0.22 eV. By axis, it is first reached at 2.52 eV along a, 2.42 eV along b and 2.64 eV along c.", "Up to 9 eV, the mean ε₂, smoothed by 0.1 eV, has 7 peaks, of which the lowest in energy and the most prominent are 0.93 at 3.6 eV, 1.0 at 4.8 eV, 1.1 at 5.3 eV and 0.81 at 6.4 eV.", "The mean index rises by 0.0841 from 656 to 486 nm, for an Abbe number of 8.4, which doesn't count, since the crystal absorbs at or near those wavelengths.", "Sunlight (AM1.5G) offers 8.9 mA/cm² above the band gap of 2.30 eV, of which a film 500 nm thick on a mirror, with no reflection at its front, absorbs 6.0 by direct transitions. With only the radiative loss of a perfect absorber with that gap, a film's efficiency would be 11.1%. That is as uncertain as the absorption near the edge.", "The shift exceeds the gap that it corrects, so the strength of the absorption near the edge is uncertain. Where that absorption is strong, the index is uncertain too, even at long wavelengths. In a magnet one shift for all transitions is crude, and those within an ion's own shell, which colour many such crystals, are missing."]}, "run_times": {"this_property": ["HSE06 single point with band energies (18 atoms, 3×3×3 k-mesh, bands at 5 k-points, spin-polarised): 25 s on 32 vCPUs (AMD EPYC).", "r²SCAN+U single point with independent-particle optics, 2 runs (18 atoms, 144 k-points, spin-polarised): 73 s (1 k-point for the optics, 44 empty bands) and 8.1 min (78 empty bands, k·p interpolation between the k-points) on 16 vCPUs (Intel Xeon).", "Together these used 2.7 vCPU-hours."]}}